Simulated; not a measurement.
{"formula": "NbSeS", "space_group": "P-3m1", "property": "band gap", "method": {"name": "HSE06, without phonons or spin–orbit coupling", "program": "dft", "known_error": "In our tests HSE06 left no gap in two magnets that are measured to have one of about 1 eV or more."}, "notes": ["The calculation keeps the crystal's symmetry, so it could miss a gap that needs orbitals or charges to order, or atoms to pair.", "Spin–orbit coupling, which is left out, can open a gap in a partly filled 4d or 5d shell.", "An atomic sphere holds only a third to three quarters of a 4d or 5d ion's spin.", "The remaining notes are on the crystal's structure and ground state.", "r²SCAN+rVV10 can give a metal moments that are too large, or that the real one lacks, and can choose the wrong order."], "caution": "The crystal's structure or ground state is in some doubt; see the notes after the results.", "structure": {"cell": {"a": 3.409, "c": 12.511}, "sites": [["Nb", "2c", 0, 0, 0.2354], ["Se", "2d", "1/3", "2/3", 0.3727], ["S", "2d", "1/3", "2/3", 0.1153]], "relaxed_in": "r²SCAN+rVV10", "starting_structure": "a calculated one from the Materials Project"}, "values": {"band_gap_eV": 0.0, "sizes_of_the_largest_moments_within_atomic_spheres_μB": {"Nb": 0.53}}, "ground_state": {"method": "r²SCAN+rVV10", "program": "dft", "energy_above_hull_meV_per_atom": 11, "band_gap_eV": 0.0, "magnetic_order": "ferromagnetic", "kind_of_order_is_decided_in_this_method": false}, "notes_on_the_results": {"notes": ["It isn't counted as a half-metal in HSE06: the minority spin has a gap of 0.72 eV, but the Fermi level lies at or beyond its upper edge.", "The remaining notes are on the crystal's structure and ground state.", "The magnetic order is undecided, since the lowest states are too close to rank with confidence."]}, "run_times": {"this_property": ["HSE06 single point with band energies, 2 runs (6 atoms, 144 k-points, bands at 6 k-points, spin-polarised): 76 s to 2.2 min each on 16 vCPUs.", "PBEsol+U single point, 6 runs (6 atoms, 36 k-points, spin-polarised): 3 to 11 s each on 4 vCPUs, summing to 43 s.", "PBEsol+U search for the lowest filling of the orbitals (6 atoms, 36 k-points, spin-polarised, light settings): 7 s on 4 vCPUs (Intel Xeon Platinum 8488C).", "Together these used 58 vCPU-minutes."]}}